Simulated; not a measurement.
{"formula": "RbLiCl2", "space_group": "Cmcm", "property": "refractive index and optical absorption", "method": {"name": "r²SCAN+rVV10 by independent particles, moved to HSE06's gap, without excitons, local fields, phonons or spin–orbit coupling", "program": "dft", "known_error": "In our tests on 54 crystals with direct gaps over 1.2 eV, it missed the refractive index measured below the gap by 3% on average, while Abbe numbers were about a quarter too high, and absorption near the edge was often only half the measured."}, "notes": ["The onsets rest on HSE06's gap, which is too narrow in such halides, and leave out excitons, which lower a real edge and so take back part of that error. In our tests on five, that gap lay from 1.5 eV under the measured edge of absorption to 0.3 above it.", "The remaining notes are on the crystal's structure and ground state.", "The gap of a halide in r²SCAN+rVV10 is typically 25 to 35% too narrow, by our tests."], "structure": {"cell": {"a": 4.09, "b": 14.351, "c": 7.098}, "sites": [["Rb", "4c", 0, 0.3705, 0.25], ["Li", "4c", 0, 0.1046, 0.25], ["Cl", "4a", 0, 0, 0], ["Cl", "4c", 0, 0.6907, 0.25]], "relaxed_in": "r²SCAN+rVV10", "starting_structure": "a calculated one from the Materials Project"}, "values": {"refractive_index_at_long_wavelengths": 1.59, "electronic_permittivity": 2.52, "refractive_index_at_589_nm": 1.6, "refractive_index_at_589_nm_by_polarisation": {"along a": 1.6, "along b": 1.61, "along c": 1.6}, "birefringence_at_long_wavelengths": 0.009, "birefringence_at_589_nm": 0.009, "abbe_number": 53, "onset_of_direct_absorption_at_1_per_μm_eV": 6.78, "onset_above_band_gap_eV": 0.18, "onset_of_direct_absorption_at_10_per_μm_eV": 7.79, "direct_absorption_at_589_nm_per_μm": 0, "efficiency_of_an_ideal_solar_cell_0.5_μm_thick_by_direct_absorption_percent": 0.0}, "ground_state": {"method": "r²SCAN+rVV10", "program": "dft", "energy_above_hull_meV_per_atom": 0, "magnetic_order": "none"}, "notes_on_the_results": {"notes": ["Every transition is moved up by 0.75 eV, which makes the least direct gap 6.61 eV, as in HSE06. That is also its band gap.", "The transition across r²SCAN+rVV10's least direct gap, at Γ, is allowed: its Kane energy 2|p|²/m is 1.16 eV, as a mean over polarisations (0.00 along a, 0.00 along b and 3.5 along c).", "Some polarisation reaches 1 per μm at 6.64 eV, and at 6.88 eV all of them do, a spread of 0.24 eV. By axis, it is first reached at 6.82 eV along a, 6.88 eV along b and 6.64 eV along c.", "Up to 14 eV, the mean ε₂, smoothed, has peaks of 4.1 at 9.6 eV and 3.5 at 11.7 eV."]}, "run_times": {"this_property": ["HSE06 single point with band energies (8 atoms, 36 k-points, bands at 3 k-points): 11 s on 16 vCPUs (AMD EPYC).", "r²SCAN+rVV10 single point with independent-particle optics, 2 runs (8 atoms, 80 k-points): 16 s (1 k-point for the optics, 25 empty bands) and 46 s (42 empty bands) on 4 vCPUs (AMD EPYC).", "Together these used 7.1 vCPU-minutes."]}}